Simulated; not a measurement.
{"material": "amorphous B₇₄N₂₆ at 2.911 g/cm³", "nominal_atomic_percent": {"B": 74.0, "N": 26.0}, "how_its_cells_were_made": "Learned potentials (NEPs) cooled 6 melts of about 100 atoms (starting temperature 3700 to 4400 K) at 8.2 to 37 K/ps, at the stated density. Of several coolings of each, the amorphous one of lowest energy was annealed by the learned potential PET-MAD. The amorphous ones were 6 from NEP89. VASP, in r²SCAN+rVV10 without spin, then relaxed each glass's atoms at 0 K. Springs hindered gas molecules from forming while it was hot. The density is an input. So fast a quench leaves far more dangling bonds than a real film has, and the composition may really crystallise or unmix.", "cell": "Number 1 of 6. One cell's values scatter about the glass's.", "atoms_in_the_cell": {"B": 74, "N": 26}, "structure": {"method": "A learned potential's quench, last relaxed in r²SCAN+rVV10 by our DFT code.", "cubic_cell_side_angstrom": 8.724, "positions_angstrom": {"B": [[1.75, 3.65, 4.3], [3.69, 2.73, 8.14], [5.64, 2.04, 3.91], [4.17, 8.58, 7.4], [2.99, 1.18, 2.73], [3.87, 7.25, 1.16], [6.01, 0.32, 5.84], [5.07, 8.23, 0.42], [1.06, 0.69, 4.49], [8.64, 1.57, 3.18], [5.58, 4.55, 6.96], [8.5, 4.12, 1.42], [0.65, 1.82, 0.13], [0.05, 0.72, 1.45], [1.64, 2.06, 3.61], [4.85, 2.42, 0.55], [6.5, 5.28, 0.46], [1.71, 4.78, 7.02], [7.18, 3.9, 4.38], [5.58, 7.14, 1.91], [2.21, 5.81, 2.3], [8.27, 8.15, 6.04], [3.2, 4.06, 6.91], [2.71, 4.44, 1.18], [2.06, 8.37, 2.56], [4.25, 6.24, 8.17], [1.85, 6.54, 4.6], [4.68, 0.95, 1.4], [7.58, 0.82, 4.18], [8.61, 7.61, 3.57], [6.46, 7.05, 7.4], [7.21, 5.82, 2.94], [0.15, 3.7, 4.04], [3.7, 1.06, 5.79], [8.54, 3.77, 5.7], [5.44, 1.98, 7.64], [3.26, 1.65, 0.9], [1.44, 6.23, 6.26], [4.25, 4.04, 0.5], [2.71, 2.24, 6.81], [5.38, 4.24, 2.55], [8.67, 6.79, 8.12], [7.86, 3.1, 2.82], [7.12, 7.57, 1.18], [2.85, 6.05, 7.24], [4.8, 0.71, 3.04], [2.69, 2.43, 5.05], [4.0, 1.65, 4.22], [1.32, 3.24, 0.77], [2.91, 7.08, 5.94], [2.33, 2.73, 2.12], [7.36, 3.19, 8.08], [7.07, 2.82, 5.75], [0.43, 5.63, 2.14], [2.82, 4.31, 2.97], [5.96, 6.12, 5.04], [0.04, 2.19, 6.44], [1.9, 0.59, 6.81], [0.37, 2.38, 1.76], [6.03, 7.75, 4.69], [1.55, 5.9, 0.78], [2.19, 1.46, 8.28], [3.93, 7.26, 3.54], [1.4, 5.19, 3.65], [1.33, 4.59, 8.62], [7.87, 5.46, 5.93], [6.05, 1.04, 0.47], [2.73, 6.94, 8.7], [3.37, 0.02, 0.18], [1.14, 7.52, 0.33], [4.28, 3.3, 4.63], [4.45, 5.39, 4.78], [1.62, 3.36, 6.13], [7.33, 0.72, 8.04]], "N": [[3.01, 8.49, 6.29], [6.06, 5.53, 2.01], [1.28, 8.0, 3.9], [4.35, 4.27, 5.92], [7.1, 8.47, 6.9], [6.34, 3.21, 3.14], [5.09, 7.44, 7.82], [8.25, 1.99, 7.87], [3.43, 6.57, 4.67], [6.46, 5.76, 6.5], [1.07, 8.42, 1.45], [3.04, 7.14, 2.41], [4.23, 4.37, 3.53], [0.05, 6.71, 6.55], [8.13, 6.83, 2.43], [7.45, 0.32, 0.81], [0.61, 0.72, 5.96], [4.94, 0.95, 6.68], [7.19, 5.4, 4.32], [6.29, 3.15, 7.07], [5.21, 7.91, 3.32], [7.43, 4.13, 0.35], [7.65, 8.1, 4.54], [7.27, 6.63, 8.69], [5.13, 5.03, 8.42], [6.63, 1.52, 5.02]]}}, "density": {"method": "It's an input.", "g_per_cm3": 2.91}, "pressure": {"method": "The static pressure at that density, in r²SCAN+rVV10 by our DFT code.", "known_error": "It was within 1.5 GPa of VASP's in 19 films. It depends on the quench, and isn't a prediction of a deposited film's stress.", "gpa": 8.6}, "thermal_conductivity": {"method": "Calculated by the harmonic theory of Allen and Feldman, in r²SCAN+rVV10 without spin, by our plane-wave PAW DFT code. That relaxed the cell's atoms again at its volume, to 0.003 eV/Å, and found its force constants by perturbation theory, at 500 eV and the k-point (¼, ¼, ¼). They were interpolated to 4×4×4 wavevectors, with the long-ranged forces of the Born charges. A mode's diffusivity sums its couplings to the others by the heat flux, and we gave that sum's delta function a Gaussian's standard deviation of 2.4 meV, which is four spacings of the lower half of the modes. The modes have Bose–Einstein statistics, and the structure is frozen at every temperature. Anharmonicity, the long free paths of sound waves, any electrons' heat and a film's interfaces are left out.", "known_error": "It failed its check, and can read far too low. For 17 films of silicon nitride, silicon and carbon at room temperature, it gave a median 0.7 of the measured value, and 0.4 to 1.0 for eight in ten. It told them apart no better than one constant does. Hydrogenated silicon came out at a third of the measured value, and a bulk diamond-like carbon at under a tenth. Three carbon films read 0.8 to 1.5 at room temperature, and 0.4 to 0.9 at 100 K.", "cautions": ["Some of these results are doubtful; see the notes after them."], "at_300_k_w_per_m_k": 2.04, "along_x_y_and_z_at_300_k_w_per_m_k": [1.97, 2.12, 2.03], "by_temperature_w_per_m_k": {"100 K": 0.495, "150 K": 0.937, "200 K": 1.37, "250 K": 1.74, "300 K": 2.04, "400 K": 2.46, "500 K": 2.73, "600 K": 2.9}, "notes_on_the_results": {"cautions": ["In this cell, halving or doubling the Gaussian changes the value at 300 K by 11%.", "In this cell, halving or doubling the Gaussian changes the value at 100 K by 34%."]}}, "dielectric_response": {"method": "Perturbation theory in r²SCAN+rVV10 by our DFT code, on a shifted 2×2×2 mesh, with the ions' part from the harmonic modes at Γ. One soft mode can dominate that part in a cell.", "known_error": "These weren't checked against measurements, and defect levels in a quenched cell's gap can inflate them. In 16 cells the electronic constant was a median 7% above that of a method in VASP, and the static one 11%. In this cell, the program warned that the k-points may be too few for this response.", "electronic_dielectric_constant": 14.2, "static_dielectric_constant": 29.1, "mean_born_charges_e": {"B": 0.82, "N": -2.33}}, "run_times": ["r²SCAN+rVV10 relaxation, perturbation theory with a field and Allen–Feldman sums in our DFT code (100 atoms): 313 s on 16 vCPUs (AMD EPYC)."]}